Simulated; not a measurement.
{"formula": "Y6MgIn5", "space_group": "Cmmm", "property": "surface energy and work function", "of": {"face": "(1 0 0)", "termination": "Y6MgIn5, with Y6MgIn5 at 2.65 Å beneath it as cut"}, "method": {"name": "r²SCAN on a slab", "program": "dft", "known_error": "In our r²SCAN tests, work functions were 0.2 eV too low on average and up to 0.7 (37 faces of 16 crystals), and five elements' mean surface energies within 21% of measurement; compounds' are untested."}, "notes": ["The surface stress is rough: in our test on one face of a metal, it went from 0.8 to 1.9 N/m with the mesh and the thickness.", "The cut breaks 16.7 Y–In (3.22 to 3.26 Å), 10.0 Y–Y (3.70 to 3.78 Å), 3.3 Mg–In (3.66 Å) and 3.3 Y–Mg (3.27 Å) bonds per nm², for the two new faces together.", "The slab is bare and stoichiometric. A learned potential (PET-OMat) chose its cut and starting positions, from which r²SCAN relaxed it. A reconstruction may have been missed, and no other thickness was tried."], "values": {"surface_energy_J_per_m2": 0.99, "work_function_eV": 3.63, "tensile_surface_stress_averaged_over_directions_N_per_m": 1.2, "outer_atoms_move_out_from_slab_middle_A": {"Y": 0.08, "Mg": 0.2, "In": {"least": -0.1, "greatest": 0.07}}}, "structure": {"cell": {"a": 5.293, "b": 15.945, "c": 7.53}, "sites": [["Y", "4k", 0, 0, 0.2555], ["Y", "8n", 0, 0.331, 0.2484], ["Mg", "2b", 0.5, 0, 0], ["In", "2c", 0.5, 0, 0.5], ["In", "4i", 0, 0.1589, 0], ["In", "4j", 0, 0.1663, 0.5]], "relaxed_in": "r²SCAN", "starting_structure": "a calculated one from the Alexandria database", "slab": {"atoms": 48, "thickness_A": 10.6, "surface_cell": {"a": 7.53, "b": 15.95, "gamma": 90.0}}}, "ground_state": {"method": "r²SCAN", "program": "dft", "energy_above_hull_meV_per_atom": 31, "magnetic_order": "none"}, "run_times": {"this_property": ["The learned potential PET-OMat, first guess at the structure, which DFT may not use (12 atoms): 7 s on 4 vCPUs (Intel Xeon).", "The learned potential PET-OMat, screening and relaxations of candidate slabs, 3 runs (at most 112 atoms): from 31 s (1 face) to 3.4 min (14 faces) on 16 vCPUs, summing to 4.7 min.", "r²SCAN relaxation in a fixed cell, 4 runs (cell with vacuum): from 49 s (24 atoms, 35 k-points, 6 steps) to 2.5 min (48 atoms, 21 k-points, 4 steps) on 16 vCPUs (Intel Xeon), summing to 6.0 min.", "r²SCAN single point, 8 runs: from 25 s (12 atoms, 1,089 k-points) to 2.8 min (12 atoms, 800 k-points) on 16 vCPUs (Intel Xeon), summing to 10 min.", "Together these used 5.6 vCPU-hours.", "These runs were for 4 cuts of its faces together."]}}